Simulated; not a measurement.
{"formula": "Ag2BAsS4", "space_group": "Pmn2_1", "property": "band gap under pressure", "method": {"name": "r²SCAN, from cells of slightly less and more volume with the shape and atoms relaxed, at 0 K", "program": "dft", "known_error": "In our tests of r²SCAN on nine mostly stiff crystals without moments, the gap's dE/d ln V was on average 1.0 eV from the measured one and its dE/dP 7 meV per GPa, though a soft crystal's error per GPa can be many times that."}, "notes": ["The remaining notes are on the crystal's structure and ground state.", "r²SCAN puts Cu's and Ag's filled d levels too high, so such a compound's gap is typically 0.6 to 1.1 eV too narrow, and can close."], "caution": "Some of these results are doubtful; see the notes after them.", "structure": {"cell": {"a": 8.198, "b": 6.496, "c": 5.89}, "sites": [["Ag", "4b", 0.2508, 0.1722, 0], ["B", "2a", 0, 0.6462, 0.0106], ["As", "2a", 0, 0.3116, 0.5242], ["S", "2a", 0, 0.3684, 0.1333], ["S", "2a", 0, 0.6351, 0.6691], ["S", "4b", 0.194, 0.7908, 0.0847]], "relaxed_in": "r²SCAN", "starting_structure": "a calculated one from the Alexandria database"}, "values": {"gap_slope_with_pressure_meV_per_GPa": -29.1, "gap_slope_with_log_volume_eV": 1.7, "least_direct_gap_slope_with_log_volume_eV": 0.39, "hydrostatic_bulk_modulus_GPa": 58.4}, "ground_state": {"method": "r²SCAN", "program": "dft", "energy_above_hull_meV_per_atom": 91, "band_gap_eV": 1.33, "magnetic_order": "none"}, "notes_on_the_results": {"notes": ["With 2% less and more volume (steps of 0.02 in ln V), and the shape and atoms relaxed, the pressure changes by +1.23 and −1.11 GPa, which is a bulk modulus of 58.4 GPa. Each 1% of volume changes a by 0.25%, b by 0.50% and c by 0.25%.", "The r²SCAN gap changes by −33 meV when squeezed and by +35 meV when stretched, so dE/d ln V is 1.70 eV and dE/dP is −29.1 meV per GPa.", "The least direct gap changes by −7 meV when squeezed and by +8 meV when stretched, so its dE/d ln V is 0.39 eV and its dE/dP is −6.6 meV per GPa.", "Its elastic constants didn't settle whether the structure is mechanically stable, and these results are for it with its symmetry kept.", "A slope of under 1 eV in the volume is within the method's error, so even its sign is unsure."]}, "run_times": {"this_property": ["r²SCAN relaxation in a fixed cell, 8 runs (16 atoms, 144 k-points): from 12 s (1 step) to 88 s (7 steps) on 16 vCPUs, summing to 5.0 min.", "r²SCAN single point with band energies, 3 runs (16 atoms, 36 k-points, bands at 51 k-points): 8 to 19 s each on 16 vCPUs, summing to 35 s.", "Together these used 90 vCPU-minutes."]}}